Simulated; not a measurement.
{"formula": "RbGa3", "space_group": "I-4m2", "property": "band gap under pressure", "method": {"name": "r²SCAN, from cells of slightly less and more volume with the shape and atoms relaxed, at 0 K", "program": "dft", "known_error": "In our tests of r²SCAN on nine mostly stiff crystals without moments, the gap's dE/d ln V was on average 1.0 eV from the measured one and its dE/dP 7 meV per GPa, though a soft crystal's error per GPa can be many times that."}, "caution": "Some of these results are doubtful; see the notes after them.", "structure": {"cell": {"a": 6.296, "c": 14.94}, "sites": [["Rb", "2a", 0, 0, 0], ["Rb", "4f", 0, 0.5, 0.1278], ["Ga", "2b", 0, 0, 0.5], ["Ga", "8i", 0.2071, 0, 0.2236], ["Ga", "8i", 0.3068, 0, 0.3911]], "relaxed_in": "r²SCAN", "starting_structure": "a calculated one from the Materials Project"}, "values": {"gap_slope_with_pressure_meV_per_GPa": -20.2, "gap_slope_with_log_volume_eV": 0.76, "least_direct_gap_slope_with_log_volume_eV": 0.55, "hydrostatic_bulk_modulus_GPa": 37.7}, "ground_state": {"method": "r²SCAN", "program": "dft", "energy_above_hull_meV_per_atom": 0, "band_gap_eV": 0.43, "magnetic_order": "none"}, "notes_on_the_results": {"notes": ["With 2% less and more volume (steps of 0.02 in ln V), and the shape and atoms relaxed, the pressure changes by +0.79 and −0.72 GPa, which is a bulk modulus of 37.7 GPa. Each 1% of volume changes a by 0.35% and c by 0.30%.", "The r²SCAN gap changes by −16 meV when squeezed and by +15 meV when stretched, so dE/d ln V is 0.76 eV and dE/dP is −20.2 meV per GPa.", "The least direct gap changes by −12 meV when squeezed and by +10 meV when stretched, so its dE/d ln V is 0.55 eV and its dE/dP is −14.5 meV per GPa.", "A slope of under 1 eV in the volume is within the method's error, so even its sign is unsure.", "The remaining notes are on the crystal's structure and ground state.", "In r²SCAN, a gap as narrow as this crystal's is often half the real one, or less."]}, "run_times": {"this_property": ["r²SCAN relaxation in a fixed cell, 5 runs (12 atoms, 147 k-points): from 7 s (1 step) to 19 s (4 steps) on 16 vCPUs (AMD EPYC), summing to 70 s.", "r²SCAN single point with band energies, 3 runs (12 atoms, 75 k-points, bands at 35 k-points): 23 to 26 s each on 4 vCPUs (AMD EPYC), summing to 73 s.", "Together these used 24 vCPU-minutes."]}}